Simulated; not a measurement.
{"formula": "C12H8ClN3OS", "space_group": "P-1", "property": "Bader charges", "method": {"name": "r²SCAN+rVV10, with Bader's analysis of the density", "program": "our DFT code", "known_error": "In our tests on over 100 crystals, our DFT code's and VASP's mean charges of an element differed by 0.01 e in the median, and by about 0.3 e at most, in perchlorates, where our DFT code's match a calculation with all the electrons."}, "notes": ["Sites are numbered by element in the order of the structure's list, and are given only where an element's atoms differ by 0.05 e or more.", "A Bader charge is not an oxidation state: in a salt it's usually smaller, and in an alloy it also counts how the atoms share the space.", "Our own script averages the atoms' charges, and gives any maximum of the density on a bond between two like atoms of a non-metal or metalloid to those atoms.", "The remaining notes are on the crystal's structure and ground state.", "In a crystal of molecules, the gap in r²SCAN+rVV10 was typically 35 to 45% narrower than by G₀W₀ in our tests."], "structure": {"cell": {"a": 8.453, "b": 8.546, "c": 9.136, "alpha": 91.46, "beta": 89, "gamma": 116.31}, "sites": [["C", "2i", 0.0007, 0.3089, 0.2654], ["C", "2i", 0.0395, 0.4301, 0.8344], ["C", "2i", 0.086, 0.606, 0.7943], ["C", "2i", 0.1085, 0.8581, 0.1377], ["C", "2i", 0.1228, 0.87, 0.7296], ["C", "2i", 0.2713, 0.7157, 0.2597], ["C", "2i", 0.2757, 0.8822, 0.7867], ["C", "2i", 0.3157, 0.7764, 0.4028], ["C", "2i", 0.3719, 0.6538, 0.1771], ["C", "2i", 0.4375, 0.289, 0.6176], ["C", "2i", 0.4639, 0.7752, 0.4653], ["C", "2i", 0.482, 0.3509, 0.7603], ["H", "2i", 0.1108, 0.1474, 0.9802], ["H", "2i", 0.0993, 0.9754, 0.6896], ["H", "2i", 0.1369, 0.3654, 0.2976], ["H", "2i", 0.2357, 0.8247, 0.4652], ["H", "2i", 0.3343, 0.6064, 0.066], ["H", "2i", 0.4042, 0.9879, 0.8075], ["H", "2i", 0.403, 0.4011, 0.8216], ["H", "2i", 0.5021, 0.8224, 0.5766], ["O", "2i", 0.2557, 0.7228, 0.8269], ["N", "2i", 0.055, 0.2096, 0.9188], ["N", "2i", 0.1182, 0.7141, 0.1949], ["N", "2i", 0.1461, 0.385, 0.9049], ["S", "2i", 0.2652, 0.0643, 0.1374], ["Cl", "2i", 0.2512, 0.2909, 0.5417]], "relaxed_in": "r²SCAN+rVV10", "starting_structure": "a measured one from the Crystallography Open Database"}, "values": {"mean_charges_e": {"C": 0.25, "H": 0.16, "O": -1.14, "N": -0.97, "S": 0.01, "Cl": -0.26}, "charges_of_unlike_sites_e": {"C1": 0.01, "C2": 1.08, "C3": 0.46, "C4": 0.65, "C5": -0.01, "C6": 0.33, "C7": 0.42, "C8": 0.0, "C9": -0.01, "C10": 0.03, "C11": 0.02, "C12": 0.01, "H1": 0.5, "H2": 0.1, "H3": 0.11, "H4": 0.09, "H5": 0.13, "H6": 0.15, "H7": 0.13, "H8": 0.1, "N1": -0.87, "N2": -1.31, "N3": -0.73}, "mean_basin_volumes_Å3": {"C": 10.2, "H": 5.6, "O": 14.6, "N": 12.5, "S": 33.9, "Cl": 31.6}}, "ground_state": {"method": "r²SCAN+rVV10", "program": "our DFT code", "energy_above_hull_meV_per_atom": 325, "magnetic_order": "none"}, "notes_on_the_results": {"notes": ["The basins leave out 4% of the cell, where the density is under 0.001 electrons per bohr³."]}, "run_times": {"this_property": ["Our DFT code, r²SCAN+rVV10 single point with Bader charges (52 atoms, 80 k-points): 56 s on 16 vCPUs (Intel Xeon)."]}}